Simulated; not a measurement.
{"formula": "K2GeSe4", "space_group": "P2_1/c", "property": "orbital make-up of the electronic states", "method": {"name": "r²SCAN+rVV10, with Löwdin's projections of the states", "program": "our DFT code", "known_error": "In our tests on 61 crystals, our DFT code and VASP agreed within 0.05 eV on a centre and 1 point on a share nine times in ten, but another choice of orbitals often changes a share by 10 to 60% of itself, and typically moves a centre by 0.1 eV, or by 0.3 for an early metal's d and 0.7 for a metal's p."}, "notes": ["Our DFT code projects the states on free atoms' orbitals, made orthogonal by Löwdin's method, and our own script averages over energy, so counts and shares are approximate.", "A shell's centre is the mean energy of the middle 80% of its filled states, over all its element's atoms, and its marks are the means around their 10% and 90% points. Its count includes its share of the bonds, so a formally empty shell has one too.", "Energies are from the valence-band top, and states are counted down to −17 eV. A shell may have gaps between its marks, so its centre is a mean and needn't be a level. Weight in a distant band can pull a mark far out, and the centre too.", "The shares of the highest filled and the lowest empty state are means over any states that are degenerate with them. Those within 0.3 eV can differ, since a flatter band nearby can outweigh that state.", "The rest of the states lies in shells that aren't named, such as most elements' outer s, or in no orbital, as between the atoms. Most metals' empty p shells aren't projected on, so their neighbours' counts and shares take in part of that weight.", "These states are calculated without spin–orbit coupling, which would split Se 4p.", "The remaining notes are on the crystal's structure and ground state.", "The gap in r²SCAN+rVV10 is typically 20 to 30% too narrow, by our tests."], "caution": "The crystal's structure or ground state is in some doubt; see the notes after the results.", "structure": {"cell": {"a": 11.92, "b": 8.136, "c": 8.894, "beta": 105.4}, "sites": [["K", "4e", 0.0482, 0.0709, 0.2253], ["K", "4e", 0.3488, 0.0858, 0.6864], ["Ge", "4e", 0.2566, 0.6308, 0.542], ["Se", "4e", 0.1234, 0.6687, 0.0383], ["Se", "4e", 0.1999, 0.1309, 0.9548], ["Se", "4e", 0.3584, 0.5414, 0.8032], ["Se", "4e", 0.4235, 0.7209, 0.4523]], "relaxed_in": "r²SCAN+rVV10", "starting_structure": "a calculated one from the Materials Project"}, "values": {"filled_shells": {"K 3p": {"electrons_per_atom": 6.0, "centre_eV": -13.04, "lower_mark_eV": -13.2, "upper_mark_eV": -12.8}, "Ge 4s": {"electrons_per_atom": 1.3, "centre_eV": -9.15, "lower_mark_eV": -13.8, "upper_mark_eV": -6.1}, "Ge 4p": {"electrons_per_atom": 2.3, "centre_eV": null, "lower_mark_eV": null, "upper_mark_eV": -1.7}, "Se 4p": {"electrons_per_atom": 4.6, "centre_eV": -1.82, "lower_mark_eV": -5.0, "upper_mark_eV": -0.3}}, "shares_within_0.3_eV_of_the_valence_band_top_percent": {"Se 4p": 97, "Ge 4p": 1, "the rest": 2}, "shares_within_0.3_eV_of_the_conduction_band_bottom_percent": {"Se 4p": 77, "Ge 4s": 4, "Ge 4p": 3, "the rest": 17}, "shares_of_the_highest_filled_state_percent": {"Se 4p": 98, "the rest": 2}, "shares_of_the_lowest_empty_state_percent": {"Se 4p": 65, "Ge 4s": 15, "Ge 4p": 4, "the rest": 16}}, "ground_state": {"method": "r²SCAN+rVV10", "program": "our DFT code", "energy_above_hull_meV_per_atom": 0, "magnetic_order": "none"}, "notes_on_the_results": {"notes": ["Part of Ge 4p lies far down, among the s bands, which pull its lower mark down to −12.3 eV, and can pull its centre too, which comes out at −5.16 eV, so neither is given as a value.", "The highest energy at which K 3p holds most of the states is −12.72 eV, with no empty range between that and the next filled states.", "The remaining notes are on the crystal's structure and ground state.", "Learned potentials relaxed some other structures of this formula and put them higher, and DFT didn't calculate them, so one may still be lower."]}, "run_times": {"this_property": ["Our DFT code, r²SCAN+rVV10 single point with density of states (28 atoms, 3×3×3 k-mesh, 245-point k-mesh for the density of states): 2.1 min on 16 vCPUs (AMD EPYC)."]}}